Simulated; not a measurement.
{"formula": "LaN", "space_group": "Fm-3m", "property": "sound speeds, the Debye temperature, and rough estimates of the thermal conductivity", "method": {"name": "Christoffel's equation for sound, starting from the crystal as relaxed in RPBE", "program": "dft", "run_in": "RPBE", "by_quantity": ["Debye temperature, longitudinal speed of sound, transverse speed of sound: RPBE, from the elastic constants"], "in_general": "The elastic constants, from strained cells in the ground state's own method, give the speeds and the Debye temperature. Cahill's model gives the conductivity of a glass, and Slack's formula a rough one for the crystal, with no scattering calculated and the anharmonicity guessed from Poisson's ratio. In our test on 51 measured crystals, with r²SCAN's elastic constants, Slack's was typically off by a factor of 2.6, either way. The ground state's own program gives the stresses. Our own scripts fit the elastic constants to them, and apply the published formulas."}, "structure": {"cell": {"a": 5.348}, "sites": [["La", "4a", 0, 0, 0], ["N", "4b", 0.5, 0.5, 0.5]], "relaxed_in": "RPBE", "starting_structure": "a measured one from the Crystallography Open Database"}, "values": {"longitudinal_sound_speed_of_a_polycrystal_in_km/s": 5.52, "shear_sound_speed_of_a_polycrystal_in_km/s": 3.12, "Debye_mean_of_the_sound_speeds_in_km/s": 3.46, "highest_sound_speed_in_any_direction_in_km/s": 5.64, "lowest_sound_speed_in_any_direction_in_km/s": 2.89, "acoustic_impedance_of_a_polycrystal_in_MRayl": 36.7, "Debye_temperature_from_the_elastic_constants_in_K": 386, "least_lattice_thermal_conductivity_at_300_K_by_Cahill's_model_in_W/(m_K)": 0.82, "lattice_thermal_conductivity_at_300_K_by_Slack's_formula_in_W/(m_K)": 31.4}, "notes_on_the_results": {"notes": ["Sound, from the elastic constants by the DFT code's RPBE: in a polycrystal 5.52 km/s lengthwise and 3.12 in shear, from a bulk modulus of 116 GPa, a shear modulus of 64.6 GPa and a density of 6.64 g/cm³. Its acoustic impedance is 36.7 MRayl.", "The three waves' speeds in km/s are 5.35, 3.28 and 3.28 along a. Over all directions they range from 2.89 to 5.64.", "Debye temperature: 386 K, from a mean speed of 3.46 km/s, which is over the single crystal's directions and weights the slowest waves most.", "Cahill's model gives 0.82 W/(m K) at 300 K for the conductivity that its lattice would have as a glass, which is roughly the least that it could have.", "Slack's formula gives 31 W/(m K) at 300 K, for 2 atoms in the primitive cell and a Grüneisen parameter of 1.58, which is only guessed from Poisson's ratio, 0.27. No scattering of phonons was calculated."]}, "run_times": {"this_calculation": ["RPBE relaxation in a fixed cell for the elastic constants, 2 runs (2 atoms, 22×22×22 k-mesh, 1 step): 2 s each on 16 vCPUs (AMD EPYC)."]}}